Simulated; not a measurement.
{"formula": "PtTeSe4", "space_group": "C2/m", "property": "point defect", "of": {"defect": "Pt on Te's site"}, "method": {"name": "HSE06 supercell at one k-point, with the atoms held where r²SCAN+rVV10 left them after a search in PBEsol, and corrected for its size", "program": "VASP 6.6.1, with our DFT code for the band gap and the permittivities, and pydefect 0.10.1 for the correction"}, "notes": ["Where Pt has a partly filled d or f shell, its levels are less sure, since its structures and spins come from semilocal functionals, and a hybrid too can misplace such a shell.", "Each charge's spin was chosen at a k-point that splits degenerate levels, and in PBEsol unless another came close there, so a higher one may be the true one. An electron that might trap itself beside it wasn't sought. Only the nearest neighbours are listed, so longer bonds may be left out.", "The remaining notes are on the crystal's structure and ground state.", "Without spin–orbit coupling, a narrow gap in r²SCAN+rVV10 of a compound of Sb, Te, Hg or Tl can be too wide as well as too narrow."], "caution": "Some of these results are doubtful; see the notes after them.", "values": {"host_band_gap_eV": 0.43, "stable_charges": [0], "transition_levels": []}, "structure": {"cell": {"a": 12.075, "b": 3.797, "c": 6.588, "beta": 101.02}, "sites": [["Pt", "2a", 0, 0, 0], ["Te", "2d", 0, 0.5, 0.5], ["Se", "4i", 0.1329, 0, 0.3474], ["Se", "4i", 0.3791, 0, 0.0923]], "relaxed_in": "r²SCAN+rVV10", "starting_structure": "a calculated one from the Open Quantum Materials Database"}, "ground_state": {"method": "r²SCAN+rVV10", "program": "our DFT code", "energy_above_hull_meV_per_atom": 63, "magnetic_order": "none"}, "notes_on_the_results": {"notes": ["Charges from +2 to −2 were calculated, in a supercell of 48 atoms whose images lie 10.1 Å apart. There, at one mean-value k-point, away from Γ, VASP relaxed 17 defect structures with PBEsol, and then, with r²SCAN+rVV10, the best at each charge that the defect held. A relaxation stops, often at its first step in the second functional, once it is predicted to gain under 4 meV more in the first or 8 meV in the second, and that gain is counted. One that runs out of steps may have up to 50 meV left. The size correction (after Kumagai and Oba) uses a static permittivity of 13 to 63 by axis, from our DFT code's perturbation theory with r²SCAN. That functional gives this crystal a direct gap of only 0.40 eV, so the permittivity is a rough one, from a coarse k-mesh that avoids the points of high symmetry.", "VASP then ran HSE06 on one of the defect's structures and on the perfect cell, with the atoms held. Those are the states that were stable in r²SCAN or might become so, with any other spin that lay lowest in PBEsol but that neither of the two could hold, and the hybrid hasn't tested any other charge. The valence-band top is the perfect cell's highest level, moved by r²SCAN's step from its k-point to the true top, and the gap of 0.4 eV is HSE06's by our DFT code. These values leave out spin–orbit coupling, which widens the ground state's gap by 0.02 eV.", "The defect is neutral at every Fermi level, with no level found in the gap. No positive state was found to be stable in the gap. No negative state was found to be stable in the gap.", "Counting from the valence-band top, the study from r²SCAN+rVV10's energies, in the same gap, has no level in the gap.", "At a charge of 0, it has 6 Se at 2.54 Å, where Te had 6 Se at 2.80 Å.", "The remaining notes are on the crystal's structure and ground state.", "The crystal's relaxation began in space group P-1 with 6 atoms in the primitive cell, and ended within 0.03 Å of the higher symmetry of space group C2/m."], "on_the_method": {"known_error": "This sort of defect wasn't checked systematically, but donors' levels deeper than 0.1 eV were 0.3 eV from measured ones on average, and anion vacancies' 0.5 eV."}}, "run_times": {"this_property": ["Our DFT code, r²SCAN single point, 2 runs (6 atoms): 6 s (72 k-points) and 15 s (288 k-points) on 4 vCPUs (AMD EPYC).", "Our DFT code, r²SCAN single point with band energies (6 atoms, 160 k-points, bands at 390 k-points): 10 s on 16 vCPUs (AMD EPYC).", "Our DFT code, r²SCAN single point with band energies, 2 runs (6 atoms, 160 k-points): 14 s (bands at 91 k-points) and 14 s (bands at 90 k-points) on 4 vCPUs (AMD EPYC).", "Our DFT code, HSE06 single point with band energies, 3 runs (6 atoms, 112 k-points): from 3.0 min (bands at 9 k-points) to 4.0 min (bands at 14 k-points) on 16 vCPUs (AMD EPYC), summing to 10 min.", "Our DFT code, HSE06 single point (6 atoms, 112 k-points): 87 s on 16 vCPUs (AMD EPYC).", "Our DFT code, r²SCAN single point with band energies (6 atoms, 128 k-points, bands at 4 k-points): 10 s on 4 vCPUs (AMD EPYC).", "Our DFT code, r²SCAN DFPT permittivity and Born charges with their ground state (6 atoms, 72 k-points): 91 s on 16 vCPUs (AMD EPYC).", "Our DFT code, r²SCAN DFPT Γ-point phonons with their ground state (6 atoms, 72 k-points): 4.5 min on 16 vCPUs (AMD EPYC).", "pydefect, finite-size charge corrections, 16 runs: 2 to 3 s each on 4 vCPUs, summing to 35 s.", "Its runs, timed or not, include those on the perfect crystal, and the semilocal search for the defect's structures."]}}